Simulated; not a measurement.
{"formula": "Cu3Mn4O12", "space_group": "Im-3", "property": "band gap", "method": {"name": "HSE06, without phonons or spin–orbit coupling", "program": "dft", "known_error": "In our tests on 44 magnetic insulators of 3d metals, HSE06 missed the measured gap, mostly an edge of absorption, by 0.7 eV on average, and was usually too wide."}, "notes": ["The least direct gap is taken within one spin.", "HSE06 can hold up moments and open a false gap in a compound that is really a metal, as many with one d electron or a mixed valence are.", "The remaining notes are on the crystal's structure and ground state.", "r²SCAN binds monovalent Cu in oxides too weakly against divalent Cu and the metal, by about 0.1 eV for each Cu atom in our test against measurement. So it makes Cu₂O unstable against CuO and Cu, though the real one is stable.", "r²SCAN+U can choose the wrong magnetic order, or give one to a crystal that really has none."], "caution": "The crystal's structure or ground state is in some doubt; see the notes after the results.", "structure": {"cell": {"a": 7.117}, "sites": [["Cu", "6b", 0, 0.5, 0.5], ["Mn", "8c", 0.25, 0.25, 0.25], ["O", "24g", 0, 0.1817, 0.3138]], "relaxed_in": "r²SCAN+U (U = 1.7 eV on Mn)", "starting_structure": "a calculated one from the Alexandria database"}, "values": {"band_gap_eV": 0.23, "gap_type": "indirect", "valence_top_at": "H", "conduction_bottom_at": "Γ", "least_direct_gap_eV": 0.95, "least_direct_gap_at": "N", "sizes_of_the_largest_moments_within_atomic_spheres_μB": {"Mn": 2.58, "Cu": 0.71}}, "ground_state": {"method": "r²SCAN+U", "program": "dft", "energy_above_hull_meV_per_atom": 53, "band_gap_eV": 0.0, "magnetic_order": "ferrimagnetic"}, "notes_on_the_results": {"notes": ["Both edges belong to the majority spin.", "The remaining notes are on the crystal's structure and ground state.", "In its magnetic order, a distortion strains the crystal by up to 0.5% and shifts atoms by up to 0.01 Å, which is averaged out in the structure that is given.", "The crystal comes out as a metal with its U, which suits insulators: a U favours moments, and an order of charges or orbitals that would open a gap can be missed."]}, "run_times": {"this_property": ["HSE06 single point with band energies, 3 runs (19 atoms, 100 k-points, spin-polarised): from 2.1 min (bands at 5 k-points) to 3.0 min (bands at 8 k-points) on 16 vCPUs (AMD EPYC), summing to 7.4 min.", "PBEsol+U single point, 6 runs (19 atoms, 16 k-points, spin-polarised): 9 to 13 s each on 4 vCPUs (AMD EPYC), summing to 69 s.", "PBEsol+U search for the lowest filling of the orbitals (19 atoms, 16 k-points, spin-polarised, light settings): 49 s on 4 vCPUs (AMD EPYC).", "Together these used 2.1 vCPU-hours."]}}